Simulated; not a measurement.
{"formula": "TiOBr", "space_group": "Pmmn", "property": "magnetic ordering temperature, exchange couplings and magnons", "method": {"name": "r²SCAN+U+rVV10 (U = 1.4 eV on Ti) fit to collinear orders' energies, with a classical Monte Carlo", "program": "The DFT code and UppASD 6.0.2", "known_error": "On oxides and fluorides with a U it was mostly too low, and came within a quarter of the measured ordering temperature for 7 of 9 in our first test but only 1 of 11 in a second, where it gave 0.1 to 2 times the measured one, and it was far too high for a ferromagnetic iodide."}, "notes": ["These values belong to the calculated collinear order, which may well not be the real one, and another order would have others.", "The couplings are from the energies of collinear orders, with the relaxed crystal held. 16 runs were made, in cells of up to 24 atoms. The k-meshes have 20 to 40 points.", "The model leaves out anisotropy, which can hold a collinear order against a small gain.", "The Curie–Weiss temperature is much rougher than an ordering temperature, and can have the wrong sign where couplings compete.", "A coupling's neighbours are the number of such pairs that an atom of its first site has, on average.", "With the same couplings, quantum spins S would have mean-field and Curie–Weiss temperatures (S + 1)/S times as large as these classical ones.", "With a U the couplings and magnons may still be too strong. Classical spins order too low, which can hide that in the temperature.", "The remaining notes are on the crystal's structure and ground state.", "r²SCAN+U+rVV10 can choose the wrong magnetic order, or give one to a crystal that really has none.", "A U can give moments to a compound with one d electron that really has none, as it does the metal SrVO₃, and VO₂, whose ions really pair."], "caution": "Some of these results are doubtful; see the notes after them.", "values": {"neel_temperature_K": 11, "mean_field_temperature_K": 42, "curie_weiss_temperature_K": -23, "model_keeps_the_order": false, "magnon_bandwidth_meV": null, "mean_spins_with_what_they_induce_μB": {"Ti": 1.0}, "chief_couplings": [{"pair": "Ti–Ti", "distance_Å": 3.2, "neighbours": 4, "spins": "half opposed", "J_meV": 0.86}, {"pair": "Ti–Ti", "distance_Å": 3.52, "neighbours": 2, "spins": "opposed", "J_meV": -5.16}, {"pair": "Ti–Ti", "distance_Å": 3.78, "neighbours": 2, "spins": "parallel", "J_meV": 0.56}, {"pair": "Ti–Ti", "distance_Å": 5.16, "neighbours": 4, "spins": "opposed", "J_meV": 0.01}, {"pair": "Ti–Ti", "distance_Å": 5.92, "neighbours": 4, "spins": "half opposed", "J_meV": 0.07}, {"pair": "Ti–Ti", "distance_Å": 7.04, "neighbours": 2, "spins": "parallel", "J_meV": -0.25}, {"pair": "Ti–Ti", "distance_Å": 7.11, "neighbours": 4, "spins": "half opposed", "J_meV": 0.01}]}, "structure": {"origin_choice": 2, "cell": {"a": 3.522, "b": 3.777, "c": 8.504}, "sites": [["Ti", "2a", 0.25, 0.25, 0.1107], ["O", "2b", 0.25, 0.75, 0.0495], ["Br", "2b", 0.25, 0.75, 0.6705]], "relaxed_in": "r²SCAN+U+rVV10 (U = 1.4 eV on Ti)", "starting_structure": "a measured one from the Crystallography Open Database"}, "ground_state": {"method": "r²SCAN+U+rVV10", "program": "dft", "energy_above_hull_meV_per_atom": 0, "magnetic_order": "antiferromagnetic"}, "notes_on_the_results": {"notes": ["They are fitted to E = −Σ J e·e over pairs of unit vectors, so a positive J favours parallel spins. There are 7 couplings, out to 7.1 Å, which take in those of longer bonds. The fit has no separate term for one bond within that reach, at 6.22 Å, so its coupling is either missing or taken in by others. The fit misses the energies by 0.01 meV per spin, where those energies span 12 meV per spin.", "All of one atom's couplings add up to: Ti +10.9 meV. In such a sum each counts as positive where it favours this order. In the model, parallel spins lie 8.4 meV per spin above this order, with the structure held.", "Cooled in UppASD, the model ends in a spiral or canted state, 0.05 meV per spin below this order. That gain is 1.0% of the cooled state's energy. In that state the Ti–Ti pairs at 3.20 Å that are opposed in this order have a mean cosine of +0.09, and the Ti–Ti pairs at 3.20 Å that are parallel in this order have a mean cosine of +0.09.", "In a classical Monte Carlo (UppASD) the cooled state orders at 11 K, against 42 K in mean field. That state isn't the collinear order that was calculated, but is nearly level with it and has no net moment either, so its temperatures are taken for the crystal's. In one direction its order has next to no stiffness, since its layers or chains are hardly coupled or since couplings cancel, and a lone layer or chain of such spins never quite orders. So the Monte Carlo's figure is only an estimate: the temperature at which the order spreads across the finite sample that was simulated, or across one of its layers. Whether and where the real crystal orders would depend on its anisotropy and on quantum fluctuations, which are left out.", "The remaining notes are on the crystal's structure and ground state.", "The crystal's relaxation began in space group P2_1/m with 12 atoms in the primitive cell, and ended within 0.03 Å of the higher symmetry of space group Pmmn."]}, "run_times": {"this_property": ["r²SCAN+U+rVV10 single point, 3 runs (12 atoms, 40 k-points, spin-polarised): 13 to 20 s each on 4 vCPUs (AMD EPYC), summing to 46 s.", "r²SCAN+U+rVV10 single point, 13 runs (24 atoms, spin-polarised): from 8 s (24 k-points) to 13 s (20 k-points) on 16 vCPUs (AMD EPYC), summing to 2.4 min.", "UppASD, classical Heisenberg Monte Carlo temperature scan with the model's ground state (4 spins and 44 couplings per cell, supercells of some thousands of spins): 84 s on 16 vCPUs (AMD EPYC).", "Together these used 63 vCPU-minutes."]}}